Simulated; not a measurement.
{"formula": "CuScTiS4", "space_group": "Imma", "property": "electronic permittivity and Born charges", "method": {"name": "HSE06 perturbation theory, with the ions held, on the structure from r²SCAN", "program": "dft", "known_error": "In our tests of HSE06 on 19 crystals without moments, the electronic permittivity was typically 2% from the measured one, and at worst 35% too low."}, "notes": ["HSE06, or a U, can also open a gap in a crystal that is really a metal, and an insulator's response then doesn't apply to it.", "The structure's stability wasn't tested in HSE06.", "The remaining notes are on the crystal's structure and ground state.", "r²SCAN puts Cu's and Ag's filled d levels too high, so such a compound's gap is typically 0.6 to 1.1 eV too narrow, and can close."], "caution": "Some of these results are doubtful; see the notes after them.", "values": {"electronic_permittivity": null, "refractive_index": null, "principal_refractive_indices": null, "birefringence": null, "reflectance_below_the_gap": null, "electronic_polarisability_Å3_per_formula_unit": null, "electronic_permittivity_tensor": null, "born_charges_e": null}, "structure": {"cell": {"a": 7.133, "b": 7.26, "c": 10.209}, "sites": [["Cu", "4e", 0, 0.25, 0.6242], ["Sc", "4a", 0, 0, 0], ["Ti", "4c", 0.25, 0.25, 0.25], ["S", "8h", 0, 0.015, 0.2517], ["S", "8i", 0.2489, 0.25, 0.0122]], "relaxed_in": "r²SCAN", "starting_structure": "a calculated one from the Alexandria database"}, "ground_state": {"method": "r²SCAN", "program": "dft", "energy_above_hull_meV_per_atom": 0, "magnetic_order": "none"}, "notes_on_the_results": {"notes": ["The numbers that follow are only as calculated, and are too unsure to count as results. The response to a field didn't converge with the k-points of our usual mesh, and no finer one was run.", "Electronic permittivity ε∞, with the ions held: 10.10 along a, 9.11 along b and 9.90 along c, with a mean of 9.70. Well below the gap and above the vibrations, the mean gives a refractive index of 3.115, and the birefringence is 0.160.", "Born charges in e, as means over directions: Cu +0.93, Sc +3.65 (principal values +1.86, +3.21 and +5.88), Ti +6.10 (principal values +4.09, +6.09 and +8.11), S1 −2.83 (principal values −4.00, −2.64 and −1.83), S2 −2.51 (principal values −3.54, −2.11 and −1.90).", "The crystal has no gap in r²SCAN, and a separate run found one of 0.33 eV in HSE06.", "Where the gap without exact exchange is narrow or closed, as it is here, HSE06's electronic permittivity can be far off."]}, "run_times": {"this_property": ["HSE06 single point (14 atoms, 3×3×3 k-mesh): 15 s on 16 vCPUs (AMD EPYC).", "HSE06 DFPT permittivity and Born charges with their ground state (14 atoms, 3×3×3 k-mesh): 21 min on 16 vCPUs (AMD EPYC).", "Together these used 5.6 vCPU-hours."]}}